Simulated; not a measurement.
{"formula": "C6H14Cl2N2O2Zn", "space_group": "P-1", "property": "Bader charges", "method": {"name": "r²SCAN+rVV10, with Bader's analysis of the density", "program": "our DFT code", "known_error": "In our tests on over 100 crystals, our DFT code's and VASP's mean charges of an element differed by 0.01 e in the median, and by about 0.3 e at most, in perchlorates, where our DFT code's match a calculation with all the electrons."}, "notes": ["Sites are numbered by element in the order of the structure's list, and are given only where an element's atoms differ by 0.05 e or more.", "A Bader charge is not an oxidation state: in a salt it's usually smaller, and in an alloy it also counts how the atoms share the space.", "Our own script averages the atoms' charges, and gives any maximum of the density on a bond between two like atoms of a non-metal or metalloid to those atoms.", "The remaining notes are on the crystal's structure and ground state.", "In a crystal of molecules, the gap in r²SCAN+rVV10 was typically 35 to 45% narrower than by G₀W₀ in our tests."], "structure": {"cell": {"a": 7.084, "b": 8.502, "c": 10.498, "alpha": 87.29, "beta": 71.55, "gamma": 67.73}, "sites": [["N", "2i", 0.0088, 0.0694, 0.2286], ["N", "2i", 0.1916, 0.5235, 0.7248], ["H", "2i", 0.0359, 0.2297, 0.7895], ["H", "2i", 0.0029, 0.676, 0.9565], ["H", "2i", 0.2185, 0.4183, 0.5611], ["H", "2i", 0.1973, 0.5267, 1.0221], ["H", "2i", 0.2787, 0.0045, 0.0928], ["H", "2i", 0.1919, 0.0877, 0.8792], ["H", "2i", 0.3209, 0.1342, 0.7149], ["H", "2i", 0.2416, 0.7056, 0.9489], ["H", "2i", 0.3016, 0.7564, 0.5684], ["H", "2i", 0.3586, 0.94, 0.5194], ["H", "2i", 0.423, 0.6097, 0.1349], ["H", "2i", 0.3769, 0.5636, 0.3071], ["H", "2i", 0.4833, 0.8072, 0.6274], ["H", "2i", 0.45, 0.7358, 0.2533], ["Zn", "2i", 0.0684, 0.2682, 0.2822], ["C", "2i", 0.1576, 0.968, 0.7206], ["C", "2i", 0.1791, 0.114, 0.7787], ["C", "2i", 0.1745, 0.611, 0.9415], ["C", "2i", 0.2932, 0.508, 0.81], ["C", "2i", 0.3336, 0.8597, 0.6025], ["C", "2i", 0.4764, 0.6065, 0.2216], ["O", "2i", 0.1626, 0.9619, 0.1164], ["O", "2i", 0.3201, 0.4251, 0.6038], ["Cl", "2i", 0.0585, 0.2719, 0.4952], ["Cl", "2i", 0.3846, 0.2185, 0.1207]], "relaxed_in": "r²SCAN+rVV10", "starting_structure": "a measured one from the Crystallography Open Database"}, "values": {"mean_charges_e": {"N": -0.77, "H": 0.14, "Zn": 1.2, "C": 0.21, "O": -0.76, "Cl": -0.68}, "charges_of_unlike_sites_e": {"H1": 0.06, "H2": 0.04, "H3": 0.61, "H4": 0.06, "H5": 0.6, "H6": 0.07, "H7": 0.04, "H8": 0.09, "H9": 0.06, "H10": 0.06, "H11": 0.05, "H12": 0.08, "H13": 0.07, "H14": 0.06, "C1": 0.68, "C2": -0.01, "C3": -0.03, "C4": 0.67, "C5": -0.02, "C6": -0.01}, "mean_basin_volumes_Å3": {"N": 12.4, "H": 5.9, "Zn": 11.9, "C": 9.3, "O": 15.2, "Cl": 33.3}}, "ground_state": {"method": "r²SCAN+rVV10", "program": "our DFT code", "energy_above_hull_meV_per_atom": 249, "magnetic_order": "none"}, "notes_on_the_results": {"notes": ["The remaining notes are on the crystal's structure and ground state.", "Its volume ends 8% smaller than in the measured structure from which it began. The calculation leaves out thermal and zero-point expansion."]}, "run_times": {"this_property": ["Our DFT code, r²SCAN+rVV10 single point with Bader charges (54 atoms, 90 k-points): 35 s on 16 vCPUs (AMD EPYC)."]}}